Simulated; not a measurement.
{"formula": "LaTiTaO6", "space_group": "Pna2_1", "property": "orbital make-up of the electronic states", "method": {"name": "r²SCAN, with Löwdin's projections of the states", "program": "our DFT code", "known_error": "In our tests on 61 crystals, our DFT code and VASP agreed within 0.05 eV on a centre and 1 point on a share nine times in ten, but another choice of orbitals often changes a share by 10 to 60% of itself, and typically moves a centre by 0.1 eV, or by 0.3 for an early metal's d and 0.7 for a metal's p."}, "notes": ["Our DFT code projects the states on free atoms' orbitals, made orthogonal by Löwdin's method, and our own script averages over energy, so counts and shares are approximate.", "A shell's centre is the mean energy of the middle 80% of its filled states, over all its element's atoms, and its marks are the means around their 10% and 90% points. Its count includes its share of the bonds, so a formally empty shell has one too.", "What a shell has below the lowest energy that is counted, as in the 2s bands of N, O and F, is left out, so its count can be short.", "Energies are from the valence-band top, and states are counted down to −12 eV. A shell may have gaps between its marks, so its centre is a mean and needn't be a level. Weight in a distant band can pull a mark far out, and the centre too.", "The shares of the highest filled and the lowest empty state are means over any states that are degenerate with them. Those within 0.3 eV can differ, since a flatter band nearby can outweigh that state.", "The rest of the states lies in shells that aren't named, such as most elements' outer s, or in no orbital, as between the atoms. Most metals' empty p shells aren't projected on, so their neighbours' counts and shares take in part of that weight.", "The d shell of La is wide enough to take in part of the neighbours' states, so its weight in the filled states can be too high.", "The f shell of La is empty in the free atom, so its count is mixed in from other states, and its weight in the filled states depends much on the projection.", "These states are calculated without spin–orbit coupling, which would split Ta 5d.", "The remaining notes are on the crystal's structure and ground state.", "In a wide-gap oxide of Ti, V, Nb, Ta, Mo or W, the gap in r²SCAN is typically 0 to 15% below the measured edge of absorption, by our tests."], "structure": {"cell": {"a": 10.974, "b": 5.46, "c": 7.556}, "sites": [["La", "4a", 0.0412, 0.0425, 0], ["Ti", "4a", 0.1424, 0.535, 0.256], ["Ta", "4a", 0.1456, 0.5374, 0.7448], ["O", "4a", 0.025, 0.2751, 0.2842], ["O", "4a", 0.0279, 0.2705, 0.7136], ["O", "4a", 0.1248, 0.6475, 0.4974], ["O", "4a", 0.1439, 0.4601, 0.0003], ["O", "4a", 0.2087, 0.8663, 0.1955], ["O", "4a", 0.2133, 0.8694, 0.8024]], "relaxed_in": "r²SCAN", "starting_structure": "a calculated one from the Materials Project"}, "values": {"filled_shells": {"La 5d": {"electrons_per_atom": 1.1, "centre_eV": -2.64, "lower_mark_eV": -4.2, "upper_mark_eV": -0.8}, "La 4f": {"electrons_per_atom": 0.2, "centre_eV": -1.58, "lower_mark_eV": -3.5, "upper_mark_eV": -0.3}, "Ti 3d": {"electrons_per_atom": 1.9, "centre_eV": -2.87, "lower_mark_eV": -4.2, "upper_mark_eV": -1.0}, "Ta 5d": {"electrons_per_atom": 2.3, "centre_eV": -3.4, "lower_mark_eV": -4.3, "upper_mark_eV": -1.5}, "O 2p": {"electrons_per_atom": 4.8, "centre_eV": -1.99, "lower_mark_eV": -4.0, "upper_mark_eV": -0.3}}, "shares_within_0.3_eV_of_the_valence_band_top_percent": {"O 2p": 94, "Ti 3d": 1, "La 5d": 1, "Ta 5d": 1, "La 4f": 1, "the rest": 2}, "shares_within_0.3_eV_of_the_conduction_band_bottom_percent": {"Ti 3d": 68, "Ta 5d": 20, "O 2p": 7, "La 4f": 2, "La 5d": 1, "the rest": 1}, "shares_of_the_highest_filled_state_percent": {"O 2p": 96, "Ti 3d": 1, "Ta 5d": 1, "La 4f": 1, "the rest": 1}, "shares_of_the_lowest_empty_state_percent": {"Ti 3d": 66, "Ta 5d": 25, "O 2p": 6, "La 4f": 2, "La 5d": 1, "the rest": 1}}, "ground_state": {"method": "r²SCAN", "program": "our DFT code", "energy_above_hull_meV_per_atom": 0, "magnetic_order": "none"}, "run_times": {"this_property": ["Our DFT code, r²SCAN single point with density of states (36 atoms, 60 k-points, 400-point k-mesh for the density of states): 2.3 min on 16 vCPUs (AMD EPYC)."]}}